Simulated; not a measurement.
{"formula": "CaPtIrO6", "space_group": "P-31c", "property": "Mössbauer parameters", "of": {"nucleus": "193Ir"}, "method": {"name": "r²SCAN", "program": "dft", "known_error": "These runs use the DFT code's usual PAW data, as the ground state did."}, "notes": ["The hyperfine field rests on the calculated magnetic order, leaves out its orbital and dipolar parts, which can be as large, and isn't given as a value. It has hardly been tested at this nucleus, and may be several times off.", "Spin–orbit coupling is left out, which can move the gradients at and beside Pt and Ir. In our tests it moved some heavy elements' by next to nothing, and Bi's in Bi₂Se₃ by over half.", "The gradients are those of the magnetic state, whose order, uneven filling of the orbitals or slight distortion can give a site a gradient or an asymmetry that the structure's symmetry forbids.", "The gradient at Ir depends on how its open d shell is filled, which spin–orbit coupling, left out here, can change. In our tests on four salts of Fe with nearly degenerate d orbitals, the splittings were mostly 1.6 to 3 times too large.", "The remaining notes are on the crystal's structure and ground state.", "The magnetic orders were compared without spin–orbit coupling, which is strong on Ir, and can change which is lowest.", "r²SCAN can choose the wrong magnetic order, or give one to a crystal that really has none."], "caution": "The crystal's structure or ground state is in some doubt; see the notes after the results.", "structure": {"cell": {"a": 5.213, "c": 9.876}, "sites": [["Ca", "2b", 0, 0, 0], ["Pt", "2c", "1/3", "2/3", 0.25], ["Ir", "2d", "2/3", "1/3", 0.25], ["O", "12i", 0.0083, 0.3682, 0.6434]], "relaxed_in": "r²SCAN", "starting_structure": "a calculated one from the Alexandria database"}, "values": {"sites": {"Ir": {"isomer_shift_mm_per_s": 0.62, "quadrupole_splitting_mm_per_s": 1.69, "Vzz_1e21_V_per_m2": 10.9, "asymmetry": 0, "Vzz_axis": "along c", "contact_hyperfine_field_T": null}}}, "ground_state": {"method": "r²SCAN", "program": "dft", "energy_above_hull_meV_per_atom": 11, "magnetic_order": "antiferromagnetic"}, "notes_on_the_results": {"notes": ["The parameters are for atoms at rest. Velocities are for the γ ray of 73 keV. The splitting has the sign of eQVzz, for the ground level's tabulated quadrupole moment Q of +751 mb (Stone, IAEA, INDC(NDS)-0833, 2021).", "At Ir the calculation gives a contact hyperfine field of size 69.6 T.", "By Löwdin's projections in the DFT code, Ir's d orbitals hold 6.63 electrons, and dxy + dx²−y² − (dxz + dyz)/2 − dz² is −0.01, with z along the axis of Vzz. These counts move charge from anions to cations, so they compare only between sites with like neighbours, and to about 0.03 electron. A positive imbalance makes Vzz more positive, but uneven p orbitals, which aren't counted, often outweigh it.", "The isomer shift is against Ir metal, from the density at the nucleus by a straight line that is fitted to the measured shifts of 7 sites. So few sites make the known error itself unsure, and five of them are complex ions, which we calculated in salts of our own choice.", "The remaining notes are on the crystal's structure and ground state.", "Without a U, the gap in r²SCAN of a compound with moments on an open d shell can be several times too narrow."]}, "run_times": {"this_property": ["r²SCAN single point with electric field gradients (18 atoms, 196 k-points, spin-polarised): 2.6 min on 4 vCPUs (Intel Xeon).", "r²SCAN single point (18 atoms, 196 k-points, spin-polarised): 23 s on 16 vCPUs (AMD EPYC).", "Together these used 17 vCPU-minutes."]}}